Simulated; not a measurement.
{"title": "On fluorinated bixbyite In₂O₃(111), with 3.4 F per nm², one In atom takes 3 OiPr in exchange for the surface's halide", "sort": "ligand exchange", "process": "A model of a step in thermal atomic layer etching. Materials and reagents are varied systematically, so this pair needn't be a known or workable etch.", "surface": "fluorinated bixbyite In₂O₃(111), with 3.4 F per nm². The reacting atom is one of the top In atoms, chosen for its bonds to F. It starts with 3 O and 3 F as neighbours, of which no F is terminal.", "notation": "Each energy is that of its equation's right side less the left, so it's negative where energy is released. What isn't in square brackets is a gas. OiPr is isopropoxide.", "series": [{"series": "On fluorides and fluorinated surfaces, a metal atom takes 3 OiPr in exchange for the surface's halide", "what_changes": "the surface", "here": "fluorinated bixbyite In₂O₃(111), with 3.4 F per nm²"}, {"series": "On fluorinated bixbyite In₂O₃(111), with 3.4 F per nm², one In atom takes 3 of an anionic ligand in exchange for the surface's halide", "what_changes": "the ligand", "here": "OiPr"}, {"series": "On fluorinated bixbyite In₂O₃(111), with 3.4 F per nm², one In atom takes one OiPr after another", "what_changes": "their number", "here": 3}, {"series": "On fluorides and fluorinated surfaces, a metal atom takes as many OiPr as its valence", "what_changes": "the surface", "here": "fluorinated bixbyite In₂O₃(111), with 3.4 F per nm²"}], "method": {"slab": "The slab was cut from the bulk crystal, with 3 trilayers, of which the lowest is held. Some of the top layer's O were each exchanged for two F, at places that were sought with the learned potential PET-MAD and ranked in r²SCAN+rVV10. Its back has the same ending, which is held too. For this record DFT relaxed all but the 43 held atoms of the slab's 126 (In₄₈O₆₆F₁₂), in a periodic cell of 14.32 by 14.32 Å at 120° (1.78 nm²) that is 27.5 Å high.", "dft": "Plane-wave PAW DFT in our DFT code, with a cutoff of 570 eV (around which the plane waves fade out), a 2×2 mesh of k-points shifted from Γ by 0.5 and 0.5 of a step, Gaussian smearing of 0.02 eV and a dipole correction. Each gas is one molecule in a box, at the same cutoff. Structures were converged on r²SCAN+rVV10's own forces, to 0.03 eV/Å unless a doubt says otherwise, by our optimiser, in which a learned potential only chooses the next point. Each energy is then a single point with a search for lower electronic states, magnetic ones included. The values in HSE06-D3(BJ), rev-vdW-DF2, RPBE and ωB97M-V are such single points on r²SCAN+rVV10's structures, and not those methods' own minima or saddles. RPBE has no dispersion term, so can put a state that dispersion binds, as it does a large adsorbed molecule, far too high.", "search": "Each changed surface was searched with the potential PET-MAD-S 1.6, learned from r²SCAN without spin, with D3(BJ) added, in 432 to 576 relaxations from random starts, short hot dynamics, ligands placed anew and hops of anions. Only forms in which every ligand is whole and bonded to the reacting atom, and no other metal atom has moved by over 1.6 Å, were counted. Those counts include a deeper search, from new starts and with more moves of anions, for the surface with 2 OiPr on its In atom and 2 F fewer, the surface with 3 OiPr on its In atom and 3 F fewer and the surface without its In atom and 3 F. The vacancy was also searched without the limit on moves, which gained 0.1 eV at most. Molecules' shapes and spins were searched with the learned potential OrbMol-v2. DFT relaxed the lowest one or few of each, and its own lowest is given. A lower form may exist."}, "known_errors": ["This sort missed our check against the temperatures at which chlorosilanes and TiCl₄ begin to etch fluoride powders, which tests only an order. Over 17 cases, the energy of an atom's whole removal from one flat face in r²SCAN+rVV10 put 28 of 38 like pairs (74%) in the measured order, where the mark was 75% and chance gives 50%. Those cases rest on seven slabs, and no other ligand or sort of surface was tested.", "A search with twice the effort and another seed led DFT to a form of one of the changed surfaces over 0.1 eV lower in 11 of 46 repeated cases (by up to 1.33 eV). Those repeats were made without any deeper search. On halides, slabs with 1.5 to 2.1 times the atoms changed 12 cases' energies by 0.076 eV on average (2.1% of their mean size), and by at most 0.22. VASP, on the same structures and where it found the same total moments, changed 26 cases' energies by 0.035 eV on average (1.3% of their mean size), and by at most 0.18. A finer k-mesh changed 24 cases' energies by 0.007 eV on average (0.2% of their mean size), and by at most 0.08.", "With two or more ligands on the atom, one search alone can miss a far lower form. ", "Molecules and crystals passed our check of the changes between like cases, against measured or tabulated enthalpies, which include the vibrations that these energies lack. r²SCAN+rVV10's mean errors, with their shares of the enthalpies' mean size, were 0.17 eV (5%) for 19 sublimations of halides, 0.10 eV (9%) for 13 gaseous dimers and adducts, 0.31 eV (33%) for 9 gas reactions that each exchange two to four F for Cl (half of it from InF₃ alone) and 0.33 eV (35%) for 4 reactions that form gaseous acetylacetonates. In the first two groups its values mostly lie above the enthalpies. On r²SCAN+rVV10's structures the four shares were 4, 8, 50 and 52% in HSE06-D3(BJ); 11, 10, 39 and 46% in rev-vdW-DF2; 43, 42, 41 and 53% in RPBE; 4, 5, 35 and 24% in ωB97M-V.", "Energies are electronic ones, extrapolated to no smearing, with no zero-point, thermal or entropy terms and no spin–orbit coupling. They hold for this slab and coverage, and the slab's size wasn't varied for this case.", "These are differences between minima. No barrier was calculated, nor any decomposition of the ligands, and each gas is the one written molecule, though some would condense or form larger ones."], "values": [{"quantity": "energy to take up the last ligand from its acid", "definition": "[the surface with 2 OiPr on its In atom and 2 F fewer] + iPrOH → [the surface with 3 OiPr on its In atom and 3 F fewer] + HF", "eV": {"r²SCAN+rVV10": 0.17, "HSE06-D3(BJ)": 0.11, "rev-vdW-DF2": 0.22, "RPBE": 1.06, "ωB97M-V": 0.08}, "agreement": "The 4 methods with dispersion agree on the sign, and span 0.14 eV, or 82% of r²SCAN+rVV10's value. RPBE, without dispersion, has the same sign as r²SCAN+rVV10."}, {"quantity": "energy for the atom to leave with its ligands", "definition": "[the surface with 3 OiPr on its In atom and 3 F fewer] → [the surface without its In atom and 3 F] + In(OiPr)₃", "eV": {"r²SCAN+rVV10": 7.44, "HSE06-D3(BJ)": 7.15, "rev-vdW-DF2": 6.21, "RPBE": 2.78, "ωB97M-V": 7.73}, "agreement": "The 4 methods with dispersion agree on the sign, and span 1.52 eV, or 20% of r²SCAN+rVV10's value. RPBE, without dispersion, has the same sign as r²SCAN+rVV10."}, {"quantity": "energy for the atom to leave as its plain halide", "definition": "[the starting surface] → [the surface without its In atom and 3 F] + InF₃", "eV": {"r²SCAN+rVV10": 6.65, "HSE06-D3(BJ)": 6.17, "rev-vdW-DF2": 5.54, "RPBE": 3.88, "ωB97M-V": 6.68}, "agreement": "The 4 methods with dispersion agree on the sign, and span 1.14 eV, or 17% of r²SCAN+rVV10's value. RPBE, without dispersion, has the same sign as r²SCAN+rVV10."}, {"quantity": "energy of the whole removal from this site", "definition": "[the starting surface] + 3 iPrOH → [the surface without its In atom and 3 F] + In(OiPr)₃ + 3 HF", "eV": {"r²SCAN+rVV10": 7.42, "HSE06-D3(BJ)": 6.91, "rev-vdW-DF2": 6.23, "RPBE": 5.06, "ωB97M-V": 7.48}, "agreement": "The 4 methods with dispersion agree on the sign, and span 1.25 eV, or 17% of r²SCAN+rVV10's value. RPBE, without dispersion, has the same sign as r²SCAN+rVV10."}], "notes": ["In the search for the surface with 3 OiPr on its In atom and 3 F fewer, the learned potential met a form 0.17 eV below its own lowest, in which a ligand was no longer bonded to the reacting atom, and which DFT didn't calculate. That form was passed over, so the state may be metastable."], "states": {"about": "All of these are r²SCAN+rVV10's, unless a key names another method. An atom's number is its place in the cell, and a bonded neighbour is any atom within about 1.3 times the sum of the covalent radii. A slab's gap and edges are those of the whole thin slab at its k-points, surface states and underside included, so they aren't the material's own. Those points omit Γ, so they can overstate even the slab's gap, and serve only to compare states. Where a molecule has no bound empty level, its LUMO is a state of its box. The dipole is the whole cell's, and is positive where its positive end is on top. Numbers differ from state to state. Positions are those of the reacting atom, its ligands and their bonded neighbours, or of the atoms around a vacancy, with the vacuum along +z.", "each": [{"state": "the starting surface", "formula": "In₄₈O₆₆F₁₂", "bonded_neighbours_Å": {"In102": "O85 2.11, O86 2.11, O84 2.11, F122 2.22, F123 2.22, F121 2.22"}, "bonds_that_tie_it_to_the_surface_Å": {"In102": [2.11, 2.11, 2.11, 2.22, 2.22, 2.22]}, "bader_charges_e": {"In102": 2.03}, "gap_eV": {"r²SCAN+rVV10": 1.99, "HSE06-D3(BJ)": 2.96}, "band_edges_from_the_vacuum_eV": {"r²SCAN+rVV10": {"highest_filled": -7.25, "lowest_empty": -5.26}, "HSE06-D3(BJ)": {"highest_filled": -7.94, "lowest_empty": -4.98}}, "dipole_e_Å": 0.04, "positions_Å": "O84 15.99 0.97 12.30; O85 14.33 -1.93 12.30; O86 12.65 0.96 12.30; In102 14.32 0.00 13.16; F121 14.38 1.89 14.32; F122 12.66 -0.89 14.32; F123 15.92 -0.99 14.32"}, {"state": "the surface with 2 OiPr on its In atom and 2 F fewer", "formula": "In₄₈C₆H₁₄O₆₈F₁₀", "other_starts_relaxed_by_dft_lie_higher_by_eV": [0.09, 0.09], "bonded_neighbours_Å": {"In102": "O85 2.12, O84 2.12, O86 2.13, O136 2.27, O125 2.30, F121 2.26"}, "bonds_that_tie_it_to_the_surface_Å": {"In102": [2.12, 2.12, 2.13, 2.26]}, "ligands'_bonds_to_metal_atoms_Å": ["OiPr: O125–In99 2.43, O125–In102 2.30, O125–In110 2.30", "OiPr: O136–In101 2.44, O136–In102 2.27, O136–In111 2.28"], "rise_from_its_starting_place_Å": 0.1, "bader_charges_e": {"In102": 1.97, "O125": -1.19, "O136": -1.19, "sum over the ligands": -1.25}, "gap_eV": {"r²SCAN+rVV10": 2.02, "HSE06-D3(BJ)": 2.98}, "dipole_e_Å": 0.81}, {"state": "the surface with 3 OiPr on its In atom and 3 F fewer", "formula": "In₄₈C₉H₂₁O₆₉F₉", "other_starts_relaxed_by_dft_lie_higher_by_eV": [0.3, 0.39, 0.41], "bonded_neighbours_Å": {"In102": "O84 2.13, O85 2.13, O86 2.13, O124 2.30, O135 2.30, O146 2.30"}, "bonds_that_tie_it_to_the_surface_Å": {"In102": [2.13, 2.13, 2.13]}, "ligands'_bonds_to_metal_atoms_Å": ["OiPr: O124–In99 2.49, O124–In102 2.30, O124–In110 2.27", "OiPr: O135–In101 2.48, O135–In102 2.30, O135–In111 2.27", "OiPr: O146–In100 2.48, O146–In102 2.30, O146–In109 2.27"], "rise_from_its_starting_place_Å": 0.17, "bader_charges_e": {"In102": 1.96, "O124": -1.19, "O135": -1.19, "O146": -1.19, "sum over the ligands": -1.92}, "gap_eV": {"r²SCAN+rVV10": 2.04, "HSE06-D3(BJ)": 3.0}, "band_edges_from_the_vacuum_eV": {"r²SCAN+rVV10": {"highest_filled": -6.15, "lowest_empty": -4.11}, "HSE06-D3(BJ)": {"highest_filled": -6.85, "lowest_empty": -3.85}}, "dipole_e_Å": 1.14, "positions_Å": "O84 15.96 0.94 12.34; O85 14.32 -1.89 12.34; O86 12.69 0.94 12.34; In99 17.80 -0.08 13.11; In100 12.65 3.05 13.11; In101 12.51 -2.97 13.11; In102 14.32 0.00 13.33; In109 16.21 2.91 13.45; In110 15.90 -3.10 13.45; In111 10.85 0.18 13.45; O124 15.99 -1.08 14.50; C125 16.16 -1.10 15.95; C126 17.61 -0.84 16.30; C127 15.68 -2.41 16.53; H128 15.55 -0.28 16.34; H129 17.98 0.11 15.90; H130 18.24 -1.65 15.91; H131 17.73 -0.82 17.38; H132 16.38 -3.22 16.28; H133 14.69 -2.69 16.16; H134 15.63 -2.34 17.62; O135 12.55 -0.91 14.49; C136 12.45 -1.05 15.94; C137 11.94 -2.43 16.30; C138 11.55 0.03 16.53; H139 13.47 -0.92 16.34; H140 12.58 -3.22 15.90; H141 10.93 -2.57 15.91; H142 11.91 -2.55 17.38; H143 10.51 -0.17 16.28; H144 11.81 1.02 16.16; H145 11.64 0.04 17.62; O146 14.42 1.99 14.49; C147 14.35 2.14 15.94; C148 15.73 2.38 16.53; C149 13.40 3.27 16.30; H150 13.95 1.20 16.34; H151 16.08 3.39 16.28; H152 15.70 2.30 17.62; H153 16.46 1.67 16.16; H154 12.40 3.11 15.90; H155 13.32 3.36 17.38; H156 13.79 4.22 15.91"}, {"state": "iPrOH", "formula": "C₃H₈O", "bonded_neighbours_Å": {"H1": "O2 0.96"}, "bader_charges_e": {"H1": 0.55, "O2": -1.11}}, {"state": "HF", "formula": "HF", "bonded_neighbours_Å": {"H1": "F2 0.92"}, "bader_charges_e": {"H1": 0.72, "F2": -0.72}}, {"state": "the surface without its In atom and 3 F", "formula": "In₄₇O₆₆F₉", "other_starts_relaxed_by_dft_lie_higher_by_eV": [0.38, 0.4, 0.47], "bonded_neighbours_Å": {"O86": "In110 2.06, In61 2.08, In100 2.13", "O85": "In109 2.06, In59 2.08, In101 2.13", "O84": "In108 2.06, In60 2.08, In99 2.13", "F120": "In110 2.12, In101 2.21", "F121": "In109 2.12, In99 2.21", "In110": "O86 2.06, O92 2.15, O89 2.15, O117 2.16, F120 2.12", "In109": "O85 2.06, O91 2.15, O88 2.15, O119 2.16, F121 2.12", "In108": "O84 2.06, O90 2.15, O87 2.15, O118 2.16, F122 2.12"}, "gap_eV": {"r²SCAN+rVV10": 1.71, "HSE06-D3(BJ)": 2.71}, "dipole_e_Å": 0.43, "positions_Å": "O84 16.06 0.93 12.23; O85 14.26 -1.97 12.23; O86 12.65 1.04 12.23; In108 16.14 2.71 13.27; In109 15.75 -2.93 13.27; In110 11.07 0.22 13.27; F120 12.13 -1.15 14.48; F121 16.41 -1.32 14.48"}, {"state": "In(OiPr)₃", "formula": "InC₉H₂₁O₃", "other_starts_relaxed_by_dft_lie_higher_by_eV": [0.08], "bonded_neighbours_Å": {"In1": "O13 1.99, O24 1.99, O2 1.99"}, "bader_charges_e": {"In1": 1.77, "O2": -1.14, "O13": -1.15, "O24": -1.15}, "homo_lumo_gap_eV": {"r²SCAN+rVV10": 4.07, "HSE06-D3(BJ)": 5.22}, "positions_Å": "In1 9.43 10.61 9.59; O2 9.96 9.41 8.09; C3 10.74 8.26 8.39; C4 12.09 8.65 8.98; C5 9.98 7.31 9.29; H6 10.91 7.77 7.42; H7 11.94 9.12 9.96; H8 12.73 7.78 9.13; H9 12.60 9.35 8.33; H10 9.01 7.07 8.86; H11 10.53 6.38 9.45; H12 9.82 7.77 10.28; O13 8.46 12.30 9.21; C14 7.97 12.58 7.89; C15 7.12 13.83 7.99; C16 7.17 11.40 7.34; H17 8.82 12.77 7.22; H18 7.71 14.65 8.41; H19 6.27 13.66 8.65; H20 6.76 14.13 7.01; H21 6.34 11.18 8.01; H22 7.80 10.51 7.25; H23 6.77 11.62 6.35; O24 9.83 10.13 11.48; C25 9.54 11.04 12.53; C26 10.09 10.43 13.81; C27 10.13 12.42 12.26; H28 8.45 11.14 12.63; H29 11.18 10.34 13.73; H30 9.85 11.06 14.67; H31 9.67 9.44 13.97; H32 9.69 12.85 11.35; H33 9.92 13.11 13.08; H34 11.21 12.34 12.14"}, {"state": "InF₃", "formula": "InF₃", "bonded_neighbours_Å": {"In1": "F4 1.92, F3 1.92, F2 1.92"}, "bader_charges_e": {"In1": 2.05, "F4": -0.68}}]}, "run_times": ["r²SCAN+rVV10 relaxation in our DFT code, with the learned potential PET-MAD choosing the steps, 16 runs (122 to 156 atoms): 87 to 492 s each on 16 vCPUs (AMD EPYC, Intel Xeon).", "r²SCAN+rVV10 single point in our DFT code, with a search for lower electronic states, 16 runs (122 to 156 atoms): 194 to 968 s each on 16 vCPUs (AMD EPYC, AMD EPYC 9755, Intel Xeon).", "search for low forms with the learned potential PET-MAD and D3(BJ), 9 runs (122 to 156 atoms): 1,435 to 3,901 s each on 16 vCPUs (AMD EPYC, Intel Xeon).", "search for low forms with the learned potential PET-MAD and D3(BJ) (126 atoms): 1,986 s on 32 vCPUs (AMD EPYC).", "rev-vdW-DF2 single point in our DFT code, with a search for lower electronic states, 5 runs (122 to 156 atoms): 163 to 401 s each on 16 vCPUs (AMD EPYC, Intel Xeon).", "RPBE single point in our DFT code, with a search for lower electronic states, 5 runs (122 to 156 atoms): 143 to 489 s each on 16 vCPUs (AMD EPYC, Intel Xeon).", "HSE06-D3(BJ) single point in our DFT code, with a search for lower electronic states, 2 runs (122 to 126 atoms): 30 to 31 s each on one H200.", "ωB97M-V single point in our DFT code, with a search for lower electronic states, 2 runs (122 to 126 atoms): 99 to 112 s each on one H200.", "HSE06-D3(BJ) single point in our DFT code, with a search for lower electronic states, 3 runs (122 to 156 atoms): 34 to 42 s each on one H100.", "ωB97M-V single point in our DFT code, with a search for lower electronic states, 3 runs (122 to 156 atoms): 114 to 143 s each on one H100.", "search for a molecule's low forms with the learned potential OrbMol-v2, 4 runs (2 to 34 atoms): 16 to 157 s each on 8 vCPUs (AMD EPYC).", "r²SCAN+rVV10 relaxation of a molecule in our DFT code, with the learned potential OrbMol-v2 choosing the steps, 5 runs (2 to 34 atoms): 12 to 274 s each on 16 vCPUs (AMD EPYC, Intel Xeon).", "r²SCAN+rVV10 single point of a molecule in our DFT code, with a search for lower electronic states, 3 runs (2 to 12 atoms): 32 to 40 s each on 8 vCPUs (AMD EPYC).", "rev-vdW-DF2 single point of a molecule in our DFT code, with a search for lower electronic states, 3 runs (2 to 12 atoms): 18 to 24 s each on 8 vCPUs (AMD EPYC).", "RPBE single point of a molecule in our DFT code, with a search for lower electronic states, 3 runs (2 to 12 atoms): 9 to 14 s each on 8 vCPUs (AMD EPYC).", "HSE06-D3(BJ) single point of a molecule in our DFT code, with a search for lower electronic states, 3 runs (2 to 12 atoms): 19 to 32 s each on 8 vCPUs (AMD EPYC).", "a run of our DFT code that needed more memory (12 atoms): 41 s on 8 vCPUs (AMD EPYC).", "ωB97M-V single point of a molecule in our DFT code, with a search for lower electronic states (12 atoms): 16 s on one H200.", "ωB97M-V single point of a molecule in our DFT code, with a search for lower electronic states, 2 runs (2 to 4 atoms): 58 to 66 s each on 8 vCPUs (AMD EPYC).", "r²SCAN+rVV10 single point of a molecule in our DFT code, with a search for lower electronic states, 2 runs (34 atoms): 146 to 157 s each on 16 vCPUs (AMD EPYC 9755, Intel Xeon).", "rev-vdW-DF2 single point of a molecule in our DFT code, with a search for lower electronic states (34 atoms): 44 s on 16 vCPUs (AMD EPYC).", "RPBE single point of a molecule in our DFT code, with a search for lower electronic states (34 atoms): 50 s on 16 vCPUs (AMD EPYC).", "HSE06-D3(BJ) single point of a molecule in our DFT code, with a search for lower electronic states (34 atoms): 24 s on one H100.", "ωB97M-V single point of a molecule in our DFT code, with a search for lower electronic states (34 atoms): 26 s on one H100."]}